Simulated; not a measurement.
{"formula": "BaYb2CuO5", "space_group": "Pnma", "property": "the electronic and static permittivities, Born charges and optical vibrations at Γ", "method": {"name": "the dielectric response, starting from the crystal as relaxed in r²SCAN+D4", "program": "our DFT code", "run_in": "PBEsol+U", "as_run": ["In r²SCAN+D4 the gap is under 0.3 eV, so the crystal was relaxed again in PBEsol+U, with a U of 7 eV on Cu and 5.4 eV on Yb. Its cell is then 0.8% smaller, and its gap on the k-mesh is 1.17 eV."], "in_general": "Perturbation theory gives the electronic permittivity and, except in most magnets, the Born charges. Where it can't take the ground state's functional, another stands in. Harmonic vibrations give the ions' part. Against measurements, r²SCAN's electronic permittivity was typically 5% off (HSE06's 2%), at worst 31% high or 66% low, and the top frequency 3%. Across 120 crystals, r²SCAN's static permittivity was typically 4% off below 20, and 21% above. Our DFT code gives the electrons' response and force constants. A repeat uses VASP. Our own scripts take slopes where runs give only forces or Berry phases, impose symmetry and sum rules, find the modes, and apply Gonze and Lee's formulas.", "caveats": ["In our tests on other crystals, without a U, PBEsol's electronic permittivity was typically 10% above measurement, and more at narrow gaps.", "In our tests r²SCAN's ε∞ was 7% above measurement in GaAs, but 29% in Cu₂O, whose band edge has d states."]}, "notes": ["Our DFT code calculated the response to a field and the vibrations at Γ by perturbation theory in PBEsol+U, for the relaxed crystal, in its magnetic order."], "caution": "Some of these results are doubtful; see the notes after them.", "structure": {"cell": {"a": 11.998, "b": 5.584, "c": 7.058}, "sites": [["Ba", "4c", 0.0958, 0.25, 0.0693], ["Yb", "4c", 0.2129, 0.25, 0.6157], ["Yb", "4c", 0.4263, 0.25, 0.8964], ["Cu", "4c", 0.3391, 0.25, 0.2824], ["O", "4c", 0.399, 0.25, 0.5834], ["O", "8d", 0.0679, 0.5052, 0.6636], ["O", "8d", 0.2281, 0.0033, 0.3579]], "relaxed_in": "r²SCAN+D4", "starting_structure": "a measured one from the Crystallography Open Database"}, "values": {"electronic_permittivity": 5.36, "static_permittivity": 19.1, "refractive_index": 2.316, "birefringence": 0.149, "lowest_optical_vibration_at_Γ_in_cm⁻¹": 61, "highest_vibration_at_Γ_without_the_longitudinal_shift_in_cm⁻¹": 599, "highest_vibration_at_Γ_with_the_longitudinal_shift_in_cm⁻¹": 604}, "notes_on_the_results": {"notes": ["In r²SCAN+D4 the gap is under 0.3 eV, so the crystal was relaxed again in PBEsol+U, with a U of 7 eV on Cu and 5.4 eV on Yb. Its cell is then 0.8% smaller, and its gap on the k-mesh is 1.17 eV. In our tests on other crystals, without a U, PBEsol's electronic permittivity was typically 10% above measurement, and more at narrow gaps.", "Electronic permittivity ε∞, with the ions held: 5.58 along a, 5.60 along b and 4.92 along c, with a mean of 5.36. Well below the gap and above the vibrations, the mean gives a refractive index of 2.316, and the birefringence is 0.149. In PBEsol+U, whose gaps are usually too narrow, the least direct gap is only 1.32 eV, so the index and the figures that follow from it may be too large. In our tests r²SCAN's ε∞ was 7% above measurement in GaAs, but 29% in Cu₂O, whose band edge has d states.", "Born charges in e, as means over directions, with their range over an element's sites: Ba +2.85, Yb +3.61 to +4.00, Cu +1.72, O −2.62 to −2.38.", "Static permittivity, with the ions free and the cell held: 17.8 along a, 19.8 along b and 19.8 along c, with a mean of 19.1. Of the 13.8 that the ions add to the mean, 1.94 comes from the vibration at 196 cm⁻¹ (kinetic energy 49% O, 30% Cu and 20% Yb), 1.86 from that at 265 cm⁻¹ (76% O and 17% Yb) and 1.60 from that at 93 cm⁻¹ (73% Ba and 16% Yb). The lowest vibration that adds 0.1 or more is at 93 cm⁻¹ (55% Ba and 40% Yb), and adds 0.20. The polar vibrations' mean frequency, weighted by what each adds and taken over inverse squares, is 167 cm⁻¹.", "Optical vibrations at Γ, without the longitudinal shift, run from 61 to 599 cm⁻¹, and number 105. The lowest one's kinetic energy is 58% Yb, 18% Ba and 14% O, and the highest one's 100% O. With the field that a long polar wave brings, the highest frequency in any direction is 604 cm⁻¹."], "on_the_method": {"caveats": ["In PBEsol+U, whose gaps are usually too narrow, the least direct gap is only 1.32 eV, so the index and the figures that follow from it may be too large."]}}, "run_times": {"this_calculation": ["Our DFT code, PBEsol+U single point, 2 runs (36 atoms, 24 k-points, spin-polarised): 89 s to 3.4 min each on 4 vCPUs.", "Our DFT code, PBEsol+U single point (36 atoms, 80 k-points, spin-polarised): 1.9 min on 16 vCPUs (AMD EPYC).", "Our DFT code, PBEsol+U search for the lowest filling of the orbitals (36 atoms, 8 k-points, spin-polarised, light settings): 4.2 min on 16 vCPUs (Intel Xeon).", "Our DFT code, PBEsol+U relaxation (36 atoms, 24 k-points, spin-polarised, 8 steps): 3.3 min on 16 vCPUs (AMD EPYC).", "Our DFT code, PBEsol+U single point with band energies, 2 runs (36 atoms, 80 k-points, spin-polarised): 1.9 min (bands at 16 k-points) and 2.4 min (bands at 62 k-points) on 16 vCPUs (AMD EPYC).", "Our DFT code, PBEsol+U DFPT Γ-point phonons, permittivity and Born charges with their ground state (36 atoms, 48 k-points, 192-point k-mesh for the field's response in a reduced basis, spin-polarised): 93 min on 32 vCPUs (AMD EPYC).", "Together these used 53 vCPU-hours."]}}